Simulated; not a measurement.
{"formula": "Li3NbO4", "space_group": "P2/c", "property": "band gap", "method": {"name": "HSE06, without phonons or spin–orbit coupling, but for the values that name the coupling", "program": "dft"}, "notes": ["HSE06's band edges were sought on its k-mesh, at points where the ground state's bands lie at or near their edges, and where its own levels pointed to a narrower gap. So a place that symmetry doesn't fix is usually taken from those bands, and is only rough.", "Coordinates of k are in the reciprocal axes of the conventional cell."], "structure": {"cell": {"a": 5.11, "b": 6.009, "c": 5.109, "beta": 108.78}, "sites": [["Li", "2e", 0, 0.0884, 0.25], ["Li", "2e", 0, 0.6283, 0.25], ["Li", "2f", 0.5, 0.8713, 0.25], ["Nb", "2f", 0.5, 0.3416, 0.25], ["O", "4g", 0.257, 0.136, 0.0172], ["O", "4g", 0.2749, 0.3901, 0.4976]], "relaxed_in": "r²SCAN", "starting_structure": "a calculated one from the Open Quantum Materials Database"}, "values": {"band_gap_eV": 5.48, "gap_type": "indirect", "valence_top_at": "near k = (0.09, 0.02, −0.26)", "conduction_bottom_at": "Γ", "least_direct_gap_eV": 5.55, "least_direct_gap_at": "near k = (0, 0.08, 0)", "band_gap_with_spin_orbit_eV": 5.48}, "ground_state": {"method": "r²SCAN", "program": "dft", "energy_above_hull_meV_per_atom": 6, "band_gap_eV": 4.4, "magnetic_order": "none"}, "notes_on_the_results": {"notes": ["Spin–orbit coupling doesn't change the gap in r²SCAN on this structure, and so is taken not to change HSE06's.", "The remaining notes are on the crystal's structure and ground state.", "The crystal lies 6 meV per atom above another structure of this formula, a measured one (COD 2009724) in space group I-43m."], "on_the_method": {"known_error": "In our tests on 35 oxides of early transition metals to which it gave over 4 eV, HSE06's gap was always wider than the measured one, mostly an edge of absorption, by 1.0 eV on average."}}, "run_times": {"this_property": ["HSE06 single point with band energies (16 atoms, 45 k-points, bands at 12 k-points): 15 s on 16 vCPUs (AMD EPYC).", "r²SCAN+SOC single point with band energies (16 atoms, 60 k-points, with a search for the band edges over many further k-points): 9 s on 16 vCPUs (AMD EPYC).", "Together these used 6.4 vCPU-minutes.", "Of these, the runs added for a study of the band edges with spin–orbit coupling (methods run: r²SCAN+SOC) used 2.4 vCPU-minutes.", "A calculation may also rest on runs that weren't added for it."]}}